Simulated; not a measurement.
{"formula": "Rh2Pd13", "space_group": "P-1", "property": "electric field gradients and quadrupole couplings", "method": {"name": "r²SCAN", "program": "our DFT code", "known_error": "In our tests on 74 crystals, none a known magnet or with a U, 83 quadrupole couplings lay typically 10% from the measured ones, but small ones can be far off, and in four salts with nearly degenerate d orbitals Fe's Mössbauer splittings were mostly 1.6 to 3 times too large."}, "notes": ["The gradients are for atoms at rest. Vzz is the tensor's principal value of largest size. A coupling is the size of eQVzz/h, for the isotope's tabulated quadrupole moment Q (Stone, IAEA, INDC(NDS)-0833, 2021). A site's number counts its element's sites in the structure's order.", "The gradients are those of the magnetic state, whose order, uneven filling of the orbitals or slight distortion can give a site a gradient or an asymmetry that the structure's symmetry forbids. Where it makes a site's atoms differ, the largest is given. An NQR line leaves out the hyperfine field of that order, which would split it.", "The remaining notes are on the crystal's structure and ground state.", "r²SCAN can give a metal moments that are too large, or that the real one lacks, and can choose the wrong order."], "caution": "Some of these results are doubtful; see the notes after them.", "structure": {"cell": {"a": 4.78, "b": 6.172, "c": 8.279, "alpha": 102.96, "beta": 106.63, "gamma": 97.37}, "sites": [["Rh", "2i", 0.4009, 0.8057, 0.5324], ["Pd", "1a", 0, 0, 0], ["Pd", "2i", 0.0043, 0.0029, 0.3353], ["Pd", "2i", 0.1972, 0.3998, 0.5984], ["Pd", "2i", 0.2001, 0.4007, 0.9336], ["Pd", "2i", 0.2079, 0.4032, 0.2701], ["Pd", "2i", 0.397, 0.8005, 0.8637], ["Pd", "2i", 0.4024, 0.8011, 0.2028]], "relaxed_in": "r²SCAN", "starting_structure": "a calculated one from the Alexandria database"}, "values": {"sites": {"Rh": {"Vzz_1e21_V_per_m2": 0.86, "asymmetry": 0.34}, "Pd1": {"Vzz_1e21_V_per_m2": 0.8, "asymmetry": 0.94, "Vzz_axis": "at 35° to its shortest bond (to Pd)", "isotope": "105Pd", "quadrupole_coupling_size_MHz": 12.8, "highest_NQR_line_MHz": 3.42}, "Pd2": {"Vzz_1e21_V_per_m2": 2.02, "asymmetry": 0.43, "Vzz_axis": "at 38° to its shortest bond (to Rh)", "isotope": "105Pd", "quadrupole_coupling_size_MHz": 32.3, "highest_NQR_line_MHz": 9.36}, "Pd3": {"Vzz_1e21_V_per_m2": 0.74, "asymmetry": 0.79, "Vzz_axis": "at 40° to its shortest bond (to Pd)", "isotope": "105Pd", "quadrupole_coupling_size_MHz": 11.9, "highest_NQR_line_MHz": 3.25}, "Pd4": {"Vzz_1e21_V_per_m2": -0.69, "asymmetry": 0.94, "Vzz_axis": "towards a neighbouring Pd", "isotope": "105Pd", "quadrupole_coupling_size_MHz": 11.0, "highest_NQR_line_MHz": 2.95}, "Pd5": {"Vzz_1e21_V_per_m2": -0.67, "asymmetry": 0.5, "Vzz_axis": "at 26° to its shortest bond (to Pd)", "isotope": "105Pd", "quadrupole_coupling_size_MHz": 10.7, "highest_NQR_line_MHz": 3.07}, "Pd6": {"Vzz_1e21_V_per_m2": 1.32, "asymmetry": 0.74, "Vzz_axis": "at 49° to its shortest bond (to Pd)", "isotope": "105Pd", "quadrupole_coupling_size_MHz": 21.0, "highest_NQR_line_MHz": 5.81}, "Pd7": {"Vzz_1e21_V_per_m2": 1.36, "asymmetry": 0.76, "Vzz_axis": "at 28° to its shortest bond (to Rh)", "isotope": "105Pd", "quadrupole_coupling_size_MHz": 21.6, "highest_NQR_line_MHz": 5.96}}}, "ground_state": {"method": "r²SCAN", "program": "our DFT code", "energy_above_hull_meV_per_atom": 22, "magnetic_order": "ferromagnetic"}, "notes_on_the_results": {"notes": ["At Pd3, a coarser mesh of k-points changes the gradient by 6%.", "At Pd4, a coarser mesh of k-points changes the gradient by 5%.", "At Pd5, a coarser mesh of k-points changes the gradient by 7%.", "By Löwdin's projections, Pd2's d orbitals hold 9.24 electrons, and dxy + dx²−y² − (dxz + dyz)/2 − dz² is +0.06, with z along the axis of Vzz; Pd6's d orbitals hold 9.27 electrons, and dxy + dx²−y² − (dxz + dyz)/2 − dz² is +0.03, with z along the axis of Vzz; Pd7's d orbitals hold 9.26 electrons, and dxy + dx²−y² − (dxz + dyz)/2 − dz² is +0.04, with z along the axis of Vzz. These counts move charge from anions to cations, so they compare only between sites with like neighbours, and to about 0.03 electron. A positive imbalance makes Vzz more positive, but uneven p orbitals, which aren't counted, often outweigh it.", "The gradient at Pd1, Pd2, Pd3, Pd4, Pd5, Pd6 and Pd7 is what is left of large parts that cancel. In our repeats of gradients over 0.3 × 10²¹ V/m² that passed our other checks, our DFT code's and VASP's sizes differed by over a quarter at 3 of 36 sites of Pd and 12 of 55 of Pt.", "At Rh, a coarser mesh of k-points may change the gradient by up to a quarter, or by 0.04 × 10²¹ V/m² where it is small.", "Where the asymmetry is near 1, Vzz's sign and axis say little.", "The remaining notes are on the crystal's structure and ground state.", "The ground state leaves out spin–orbit coupling, which is strong on Rh, and can change or remove the moments, and with them the order and any gap."]}, "run_times": {"this_property": ["Our DFT code, r²SCAN single point with electric field gradients, 2 runs (15 atoms, spin-polarised): 4.3 min (432 k-points) and 9.2 min (972 k-points) on 16 vCPUs (Intel Xeon).", "Our DFT code, r²SCAN single point (15 atoms, 432 k-points, spin-polarised): 3.1 min on 16 vCPUs (AMD EPYC).", "Together these used 4.4 vCPU-hours."]}}